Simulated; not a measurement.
{"formula": "La3SbAs2", "space_group": "Immm", "property": "optical response and colour of a metal", "method": {"name": "r²SCAN+rVV10", "program": "dft", "known_error": "In our tests on 21 metals, its reflectance near 633 nm missed the measured one by 4 percentage points in the median, but by 19 to 28 in copper, TiN and AuAl₂, and in an earlier test by 38 in VN."}, "notes": ["The spectrum is that of independent particles, without local fields or spin–orbit coupling. The free electrons' damping isn't calculated, but taken as 0.1 eV. The transitions between bands are smeared by 0.1 eV, and their lifetimes, which would smooth peaks and dips, are left out.", "A reflectance is a flat surface's at normal incidence, and the colour is that of its mirror reflection in daylight. They and ε are means over polarisations. The film is free-standing and has that mean ε, and the sunlight is AM1.5G. The sphere is far smaller than the wavelength, and a value for a range is a mean over photon energy. The dip is the lowest clear local minimum from 390 to 750 nm, and its place is only rough.", "r²SCAN+rVV10 misplaces the f levels of La, so the transitions from or to them are unreliable."], "caution": "Some of these results are doubtful; see the notes after them.", "structure": {"cell": {"a": 4.436, "b": 6.314, "c": 13.371}, "sites": [["La", "2a", 0, 0, 0], ["La", "4i", 0, 0, 0.3241], ["Sb", "2d", 0.5, 0, 0.5], ["As", "4j", 0.5, 0, 0.165]], "relaxed_in": "r²SCAN+rVV10", "starting_structure": "a calculated one from the Alexandria database"}, "values": {"unscreened_plasma_energy_of_free_electrons_eV": null, "polarisation_of_plasmon_and_onset": "none, as they are those of the mean ε", "lowest_plasmon_eV": null, "interband_onset_eV": null, "reflectance_percent": {"450 nm": 35, "550 nm": 33, "633 nm": 34, "650 nm": 35}, "permittivity_at_633_nm": {"ε1": 8.4, "ε2": 8.7}, "dip_in_reflectance": {"wavelength_nm": 530, "reflectance_percent": 32}, "interband_ε2": {"0.5 eV": 9.1, "0.75 eV": 10, "1 eV": 9.9, "1.25 eV": 9.5, "1.5 eV": 9.6, "2 eV": 8.6, "3 eV": 10, "5 eV": 8.5}, "colour_CIELAB": {"L*": 64, "a*": 2, "b*": -2, "C*": 3}, "sunlight_absorbed_by_an_opaque_piece_percent": 64, "daylight_through_a_10_nm_film_percent": 44, "width_of_hyperbolic_range_eV": 0.0, "absorption_of_a_small_sphere_in_water_um2_per_um3": {"400 to 700 nm": 11, "700 to 1350 nm": 4.7}, "mean_interband_ε2_from_800_to_2500_nm": 10}, "ground_state": {"method": "r²SCAN+rVV10", "program": "dft", "energy_above_hull_meV_per_atom": 24, "magnetic_order": "none"}, "notes_on_the_results": {"notes": ["In this method it is a semimetal, whose few free carriers depend on how the Fermi level is smeared. Their plasma energy comes out about 0.8 eV (0.8 along a, 0.8 along b and 0.7 along c), which is too rough to count as a value, and the plasmon gets none either.", "Up to 8 eV, the mean ε₂ of the transitions between bands has local peaks of 11 at 0.7 eV, 11 at 4.0 eV and 9.3 at 5.8 eV. It is already over 1 at 0.3 eV, the lowest energy that is looked at, so no onset is given.", "The absorption of a small sphere of it in water has no strong, clear peak between 0.5 and 5 eV, but rises to 41 μm² per μm³ by 5 eV. The sphere's plasmon needs ε₁ near −3.5 and a small ε₂.", "From 4.37 eV to 4.46 eV, ε₁ is negative for one polarisation and positive for another. But to count as hyperbolic it has to be larger in size than ε₂ in both, and no such range is 0.05 eV wide. Within that stretch it comes nearest at 4.40 eV, where ε is 0.14 + 9.1i along a, −0.20 + 9.2i along b and 0.25 + 9.1i along c.", "The remaining notes are on the crystal's structure and ground state.", "The ground state's bands, in r²SCAN+rVV10, touch or overlap only slightly, and that functional can close a real gap."]}, "run_times": {"this_property": ["r²SCAN+rVV10 single point with independent-particle optics (6 atoms, 320 k-points, 160-point k-mesh for the optics, 127 bands, k·p interpolation between the k-points): 75 s on 4 vCPUs (AMD EPYC)."]}}